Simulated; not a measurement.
{"formula": "YMgAu4", "space_group": "C2/m", "property": "Bader charges", "method": {"name": "r²SCAN, with Bader's analysis of the density", "program": "our DFT code", "known_error": "In our tests on over 100 crystals, our DFT code's and VASP's mean charges of an element differed by 0.01 e in the median, and by about 0.3 e at most, in perchlorates, where our DFT code's match a calculation with all the electrons."}, "notes": ["A Bader charge is not an oxidation state: in a salt it's usually smaller, and in an alloy it also counts how the atoms share the space.", "Our own script averages the atoms' charges, and gives any maximum of the density on a bond between two like atoms of a non-metal or metalloid to those atoms.", "Electrons between the atoms, as in an electride, count as an atom's unless the density has a maximum there.", "The values leave out spin–orbit coupling."], "structure": {"cell": {"a": 9.475, "b": 3.7, "c": 7.093, "beta": 110.63}, "sites": [["Y", "2a", 0, 0, 0], ["Mg", "2c", 0, 0, 0.5], ["Au", "4i", 0.3377, 0, 0.1887], ["Au", "4i", 0.3372, 0, 0.6566]], "relaxed_in": "r²SCAN", "starting_structure": "a calculated one from the Alexandria database"}, "values": {"mean_charges_e": {"Y": 1.82, "Mg": 1.64, "Au": -0.86}, "mean_basin_volumes_Å3": {"Y": 14.0, "Mg": 5.8, "Au": 24.1}}, "ground_state": {"method": "r²SCAN", "program": "our DFT code", "energy_above_hull_meV_per_atom": 29, "magnetic_order": "none"}, "run_times": {"this_property": ["Our DFT code, r²SCAN single point with Bader charges (6 atoms, 810 k-points): 33 s on 4 vCPUs (AMD EPYC)."]}}